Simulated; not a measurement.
{"formula": "Mg(XeF2)2(AsF6)2", "space_group": "Pbam", "property": "infrared spectrum", "method": {"name": "r²SCAN+rVV10, from the harmonic vibrations at Γ and the Born charges, with the response to a field in r²SCAN", "program": "dft", "known_error": "In our tests of r²SCAN on 200 measured infrared and Raman lines of 41 crystals, half of the frequencies were within 1.6% and nine in ten within 7%, soft ones worst, but no intensity was compared with a measurement."}, "notes": ["By symmetry, the optical modes are 18Ag + 18B1g + 12B2g + 12B3g, seen in Raman spectra alone; 12B1u + 19B2u + 19B3u, seen in infrared spectra alone; and 13Au, seen in neither.", "Only a few kinds of bond are examined in naming a mode's motion, so it may also stretch others.", "The lines are at their harmonic, transverse frequencies. Stability away from Γ wasn't calculated. Intensities are areas, averaged over directions and for a mole of the formula as it's written. A relative one has the largest as 100, and is null where symmetry forbids the line. Brackets give the direction of the field that is absorbed. Only the main shares of the kinetic energy are given.", "The values leave out spin–orbit coupling.", "The remaining notes are on the crystal's structure and ground state.", "The gap of a halide in r²SCAN+rVV10 is typically 25 to 35% too narrow, by our tests.", "With spin–orbit coupling a gap in r²SCAN+rVV10 is usually too narrow, so it needn't be nearer the real one than the gap without."], "caution": "The crystal's structure or ground state is in some doubt; see the notes after the results.", "values": {"infrared_active_lines": 50, "strongest_line_cm-1": 548, "its_intensity_km_per_mol": 975, "total_intensity_km_per_mol": 4815, "highest_polar_longitudinal_frequency_cm-1": 761, "lines": [{"frequency_cm-1": 31, "symmetry": "B2u (∥ b)", "relative_intensity": 0, "raman_active": false, "kinetic_energy": "F 55%, As 30%"}, {"frequency_cm-1": 32, "symmetry": "Au", "relative_intensity": null, "raman_active": false, "kinetic_energy": "F 47%, Xe 26%, As 24%"}, {"frequency_cm-1": 33, "symmetry": "B2g", "relative_intensity": null, "raman_active": true, "kinetic_energy": "Xe 51%, F 47%"}, {"frequency_cm-1": 35, "symmetry": "B3u (∥ a)", "relative_intensity": 0, "raman_active": false, "kinetic_energy": "F 69%"}, {"frequency_cm-1": 36, "symmetry": "B3g", "relative_intensity": null, "raman_active": true, "kinetic_energy": "Xe 59%, F 40%"}, {"frequency_cm-1": 40, "symmetry": "Au", "relative_intensity": null, "raman_active": false, "kinetic_energy": "F 47%, Xe 44%"}, {"frequency_cm-1": 45, "symmetry": "B2g", "relative_intensity": null, "raman_active": true, "kinetic_energy": "F 97%"}, {"frequency_cm-1": 45, "symmetry": "B3u (∥ a)", "relative_intensity": 0, "raman_active": false, "kinetic_energy": "F 54%, As 23%, Xe 22%"}, {"frequency_cm-1": 45, "symmetry": "Ag", "relative_intensity": null, "raman_active": true, "kinetic_energy": "F 68%, As 29%"}, {"frequency_cm-1": 45, "symmetry": "B1g", "relative_intensity": null, "raman_active": true, "kinetic_energy": "F 65%, As 27%"}, {"frequency_cm-1": 46, "symmetry": "B3g", "relative_intensity": null, "raman_active": true, "kinetic_energy": "F 88%"}, {"frequency_cm-1": 48, "symmetry": "B1u (∥ c)", "relative_intensity": 0, "raman_active": false, "kinetic_energy": "F 58%, Xe 30%"}, {"frequency_cm-1": 50, "symmetry": "B2u (∥ b)", "relative_intensity": 0, "raman_active": false, "kinetic_energy": "F 61%, Xe 34%"}, {"frequency_cm-1": 51, "symmetry": "Ag", "relative_intensity": null, "raman_active": true, "kinetic_energy": "Xe 60%, F 36%"}, {"frequency_cm-1": 56, "symmetry": "B1g", "relative_intensity": null, "raman_active": true, "kinetic_energy": "Xe 62%, F 28%"}, {"frequency_cm-1": 64, "symmetry": "B2g", "relative_intensity": null, "raman_active": true, "kinetic_energy": "F 63%, Xe 23%"}, {"frequency_cm-1": 69, "symmetry": "B3g", "relative_intensity": null, "raman_active": true, "kinetic_energy": "F 79%, As 18%"}, {"frequency_cm-1": 70, "symmetry": "B1u (∥ c)", "relative_intensity": 0, "raman_active": false, "kinetic_energy": "F 98%"}, {"frequency_cm-1": 70, "symmetry": "Au", "relative_intensity": null, "raman_active": false, "kinetic_energy": "F 99%"}, {"frequency_cm-1": 74, "symmetry": "B3u (∥ a)", "relative_intensity": 0, "raman_active": false, "kinetic_energy": "Xe 53%, F 37%"}, {"frequency_cm-1": 75, "symmetry": "B2u (∥ b)", "relative_intensity": 1, "raman_active": false, "kinetic_energy": "Xe 48%, F 36%, As 16%"}, {"frequency_cm-1": 84, "symmetry": "B1g", "relative_intensity": null, "raman_active": true, "kinetic_energy": "F 68%, As 20%"}, {"frequency_cm-1": 86, "symmetry": "Ag", "relative_intensity": null, "raman_active": true, "kinetic_energy": "F 66%, As 23%"}, {"frequency_cm-1": 88, "symmetry": "B3u (∥ a)", "relative_intensity": 2, "raman_active": false, "kinetic_energy": "F 55%, Xe 29%"}, {"frequency_cm-1": 91, "symmetry": "B2u (∥ b)", "relative_intensity": 0, "raman_active": false, "kinetic_energy": "F 63%, Xe 25%"}, {"frequency_cm-1": 95, "symmetry": "Au", "relative_intensity": null, "raman_active": false, "kinetic_energy": "F 92%"}, {"frequency_cm-1": 100, "symmetry": "B1u (∥ c)", "relative_intensity": 2, "raman_active": false, "kinetic_energy": "F 91%"}, {"frequency_cm-1": 100, "symmetry": "Ag", "relative_intensity": null, "raman_active": true, "kinetic_energy": "Xe 51%, F 45%"}, {"frequency_cm-1": 103, "symmetry": "B1g", "relative_intensity": null, "raman_active": true, "kinetic_energy": "Xe 51%, F 42%"}, {"frequency_cm-1": 111, "symmetry": "B2g", "relative_intensity": null, "raman_active": true, "kinetic_energy": "F 82%, As 16%"}, {"frequency_cm-1": 112, "symmetry": "B3u (∥ a)", "relative_intensity": 0, "raman_active": false, "kinetic_energy": "F 87%"}, {"frequency_cm-1": 114, "symmetry": "Ag", "relative_intensity": null, "raman_active": true, "kinetic_energy": "F 59%, Xe 38%"}, {"frequency_cm-1": 115, "symmetry": "B3g", "relative_intensity": null, "raman_active": true, "kinetic_energy": "F 89%"}, {"frequency_cm-1": 123, "symmetry": "Ag", "relative_intensity": null, "raman_active": true, "kinetic_energy": "F 71%, As 20%"}, {"frequency_cm-1": 124, "symmetry": "B1u (∥ c)", "relative_intensity": 0, "raman_active": false, "kinetic_energy": "F 75%, Xe 20%"}, {"frequency_cm-1": 124, "symmetry": "B3g", "relative_intensity": null, "raman_active": true, "kinetic_energy": "F 79%, Xe 16%"}, {"frequency_cm-1": 125, "symmetry": "B1g", "relative_intensity": null, "raman_active": true, "kinetic_energy": "F 61%, Xe 24%"}, {"frequency_cm-1": 131, "symmetry": "B2g", "relative_intensity": null, "raman_active": true, "kinetic_energy": "F 86%"}, {"frequency_cm-1": 133, "symmetry": "Au", "relative_intensity": null, "raman_active": false, "kinetic_energy": "F 79%, Xe 18%"}, {"frequency_cm-1": 138, "symmetry": "B2u (∥ b)", "relative_intensity": 0, "raman_active": false, "kinetic_energy": "F 92%"}, {"frequency_cm-1": 139, "symmetry": "B1g", "relative_intensity": null, "raman_active": true, "kinetic_energy": "F 87%"}, {"frequency_cm-1": 206, "symmetry": "B2u (∥ b)", "relative_intensity": 7, "raman_active": false, "kinetic_energy": "F 85%"}, {"frequency_cm-1": 207, "symmetry": "Au", "relative_intensity": null, "raman_active": false, "kinetic_energy": "F 87%"}, {"frequency_cm-1": 210, "symmetry": "B2g", "relative_intensity": null, "raman_active": true, "kinetic_energy": "F 89%"}, {"frequency_cm-1": 210, "symmetry": "B3g", "relative_intensity": null, "raman_active": true, "kinetic_energy": "F 88%"}, {"frequency_cm-1": 210, "symmetry": "B1u (∥ c)", "relative_intensity": 14, "raman_active": false, "kinetic_energy": "F 86%"}, {"frequency_cm-1": 214, "symmetry": "B1g", "relative_intensity": null, "raman_active": true, "kinetic_energy": "F 83%, Xe 17%"}, {"frequency_cm-1": 219, "symmetry": "B3u (∥ a)", "relative_intensity": 2, "raman_active": false, "kinetic_energy": "F 86%"}, {"frequency_cm-1": 221, "symmetry": "Ag", "relative_intensity": null, "raman_active": true, "kinetic_energy": "F 87%"}, {"frequency_cm-1": 232, "symmetry": "Ag", "relative_intensity": null, "raman_active": true, "kinetic_energy": "F 100%"}, {"frequency_cm-1": 232, "symmetry": "B1g", "relative_intensity": null, "raman_active": true, "kinetic_energy": "F 100%"}, {"frequency_cm-1": 232, "symmetry": "B2u (∥ b)", "relative_intensity": 0, "raman_active": false, "kinetic_energy": "F 95%"}, {"frequency_cm-1": 233, "symmetry": "B3u (∥ a)", "relative_intensity": 4, "raman_active": false, "kinetic_energy": "F 96%"}, {"frequency_cm-1": 240, "symmetry": "Au", "relative_intensity": null, "raman_active": false, "kinetic_energy": "F 67%, Mg 31%"}, {"frequency_cm-1": 240, "symmetry": "B3g", "relative_intensity": null, "raman_active": true, "kinetic_energy": "F 98%"}, {"frequency_cm-1": 240, "symmetry": "B1u (∥ c)", "relative_intensity": 6, "raman_active": false, "kinetic_energy": "F 67%, Mg 31%"}, {"frequency_cm-1": 241, "symmetry": "B2g", "relative_intensity": null, "raman_active": true, "kinetic_energy": "F 97%"}, {"frequency_cm-1": 249, "symmetry": "B1u (∥ c)", "relative_intensity": 6, "raman_active": false, "kinetic_energy": "F 95%"}, {"frequency_cm-1": 249, "symmetry": "Au", "relative_intensity": null, "raman_active": false, "kinetic_energy": "F 94%"}, {"frequency_cm-1": 270, "symmetry": "B2g", "relative_intensity": null, "raman_active": true, "kinetic_energy": "F 100%"}, {"frequency_cm-1": 271, "symmetry": "B3g", "relative_intensity": null, "raman_active": true, "kinetic_energy": "F 100%"}, {"frequency_cm-1": 273, "symmetry": "B3u (∥ a)", "relative_intensity": 24, "raman_active": false, "kinetic_energy": "Mg 61%, F 30%"}, {"frequency_cm-1": 275, "symmetry": "B2u (∥ b)", "relative_intensity": 2, "raman_active": false, "kinetic_energy": "Mg 63%, F 29%"}, {"frequency_cm-1": 306, "symmetry": "B1u (∥ c)", "relative_intensity": 28, "raman_active": false, "kinetic_energy": "F 68%, Mg 30%"}, {"frequency_cm-1": 307, "symmetry": "Au", "relative_intensity": null, "raman_active": false, "kinetic_energy": "F 68%, Mg 30%"}, {"frequency_cm-1": 337, "symmetry": "B3u (∥ a)", "relative_intensity": 0, "raman_active": false, "kinetic_energy": "F 79%, Mg 18%"}, {"frequency_cm-1": 338, "symmetry": "B2u (∥ b)", "relative_intensity": 0, "raman_active": false, "kinetic_energy": "F 81%, Mg 17%"}, {"frequency_cm-1": 349, "symmetry": "Ag", "relative_intensity": null, "raman_active": true, "kinetic_energy": "F 99%"}, {"frequency_cm-1": 349, "symmetry": "B1g", "relative_intensity": null, "raman_active": true, "kinetic_energy": "F 99%"}, {"frequency_cm-1": 351, "symmetry": "B3u (∥ a)", "relative_intensity": 14, "raman_active": false, "kinetic_energy": "F 60%, Mg 28%"}, {"frequency_cm-1": 352, "symmetry": "B2u (∥ b)", "relative_intensity": 2, "raman_active": false, "kinetic_energy": "F 58%, Mg 29%"}, {"frequency_cm-1": 362, "symmetry": "B2u (∥ b)", "relative_intensity": 2, "raman_active": false, "kinetic_energy": "F 80%"}, {"frequency_cm-1": 363, "symmetry": "B3u (∥ a)", "relative_intensity": 0, "raman_active": false, "kinetic_energy": "F 77%, Mg 15%"}, {"frequency_cm-1": 366, "symmetry": "Ag", "relative_intensity": null, "raman_active": true, "kinetic_energy": "F 93%"}, {"frequency_cm-1": 366, "symmetry": "B1g", "relative_intensity": null, "raman_active": true, "kinetic_energy": "F 95%"}, {"frequency_cm-1": 370, "symmetry": "B3g", "relative_intensity": null, "raman_active": true, "kinetic_energy": "F 66%, As 34%"}, {"frequency_cm-1": 370, "symmetry": "B2g", "relative_intensity": null, "raman_active": true, "kinetic_energy": "F 65%, As 35%"}, {"frequency_cm-1": 378, "symmetry": "B3g", "relative_intensity": null, "raman_active": true, "kinetic_energy": "F 98%"}, {"frequency_cm-1": 378, "symmetry": "B2g", "relative_intensity": null, "raman_active": true, "kinetic_energy": "F 99%"}, {"frequency_cm-1": 380, "symmetry": "B2u (∥ b)", "relative_intensity": 5, "raman_active": false, "kinetic_energy": "F 59%, As 23%, Mg 17%"}, {"frequency_cm-1": 383, "symmetry": "B3u (∥ a)", "relative_intensity": 7, "raman_active": false, "kinetic_energy": "F 62%, As 24%"}, {"frequency_cm-1": 383, "symmetry": "Au", "relative_intensity": null, "raman_active": false, "kinetic_energy": "F 91%"}, {"frequency_cm-1": 383, "symmetry": "B1u (∥ c)", "relative_intensity": 7, "raman_active": false, "kinetic_energy": "F 92%"}, {"frequency_cm-1": 385, "symmetry": "Ag", "relative_intensity": null, "raman_active": true, "kinetic_energy": "F 76%, As 24%"}, {"frequency_cm-1": 386, "symmetry": "B1g", "relative_intensity": null, "raman_active": true, "kinetic_energy": "F 74%, As 25%"}, {"frequency_cm-1": 400, "symmetry": "Au", "relative_intensity": null, "raman_active": false, "kinetic_energy": "F 56%, Mg 23%, As 21%"}, {"frequency_cm-1": 400, "symmetry": "B1u (∥ c)", "relative_intensity": 1, "raman_active": false, "kinetic_energy": "F 56%, Mg 23%, As 22%"}, {"frequency_cm-1": 406, "symmetry": "Ag", "relative_intensity": null, "raman_active": true, "kinetic_energy": "F 74%, As 26%"}, {"frequency_cm-1": 412, "symmetry": "B1g", "relative_intensity": null, "raman_active": true, "kinetic_energy": "F 76%, As 24%"}, {"frequency_cm-1": 433, "symmetry": "B2u (∥ b)", "relative_intensity": 30, "raman_active": false, "kinetic_energy": "F 61%, Mg 21%, As 17%"}, {"frequency_cm-1": 446, "symmetry": "B3u (∥ a)", "relative_intensity": 0, "raman_active": false, "kinetic_energy": "F 67%, Mg 17%"}, {"frequency_cm-1": 505, "symmetry": "B3g", "relative_intensity": null, "raman_active": true, "kinetic_energy": "F 99%", "motion": "stretches As–F"}, {"frequency_cm-1": 505, "symmetry": "B2g", "relative_intensity": null, "raman_active": true, "kinetic_energy": "F 99%", "motion": "stretches As–F"}, {"frequency_cm-1": 508, "symmetry": "Ag", "relative_intensity": null, "raman_active": true, "kinetic_energy": "F 91%"}, {"frequency_cm-1": 518, "symmetry": "B1g", "relative_intensity": null, "raman_active": true, "kinetic_energy": "F 94%"}, {"frequency_cm-1": 519, "symmetry": "B1u (∥ c)", "relative_intensity": 14, "raman_active": false, "kinetic_energy": "F 98%", "motion": "stretches As–F"}, {"frequency_cm-1": 519, "symmetry": "Au", "relative_intensity": null, "raman_active": false, "kinetic_energy": "F 98%", "motion": "stretches As–F"}, {"frequency_cm-1": 540, "symmetry": "B2u (∥ b)", "relative_intensity": 26, "raman_active": false, "kinetic_energy": "F 81%"}, {"frequency_cm-1": 548, "symmetry": "B3u (∥ a)", "relative_intensity": 100, "raman_active": false, "kinetic_energy": "F 77%"}, {"frequency_cm-1": 562, "symmetry": "B3u (∥ a)", "relative_intensity": 4, "raman_active": false, "kinetic_energy": "F 97%", "motion": "stretches As–F"}, {"frequency_cm-1": 565, "symmetry": "Ag", "relative_intensity": null, "raman_active": true, "kinetic_energy": "F 91%"}, {"frequency_cm-1": 569, "symmetry": "B2u (∥ b)", "relative_intensity": 9, "raman_active": false, "kinetic_energy": "F 93%", "motion": "stretches As–F"}, {"frequency_cm-1": 574, "symmetry": "B1g", "relative_intensity": null, "raman_active": true, "kinetic_energy": "F 96%"}, {"frequency_cm-1": 584, "symmetry": "Ag", "relative_intensity": null, "raman_active": true, "kinetic_energy": "F 99%", "motion": "stretches As–F"}, {"frequency_cm-1": 587, "symmetry": "B3u (∥ a)", "relative_intensity": 9, "raman_active": false, "kinetic_energy": "F 82%, Mg 16%"}, {"frequency_cm-1": 594, "symmetry": "B1g", "relative_intensity": null, "raman_active": true, "kinetic_energy": "F 93%"}, {"frequency_cm-1": 597, "symmetry": "B2u (∥ b)", "relative_intensity": 0, "raman_active": false, "kinetic_energy": "F 84%"}, {"frequency_cm-1": 655, "symmetry": "B3u (∥ a)", "relative_intensity": 23, "raman_active": false, "kinetic_energy": "F 90%", "motion": "stretches As–F"}, {"frequency_cm-1": 656, "symmetry": "B2u (∥ b)", "relative_intensity": 0, "raman_active": false, "kinetic_energy": "F 91%", "motion": "stretches As–F"}, {"frequency_cm-1": 665, "symmetry": "Ag", "relative_intensity": null, "raman_active": true, "kinetic_energy": "F 94%", "motion": "stretches As–F"}, {"frequency_cm-1": 668, "symmetry": "B1g", "relative_intensity": null, "raman_active": true, "kinetic_energy": "F 95%", "motion": "stretches As–F"}, {"frequency_cm-1": 686, "symmetry": "B3g", "relative_intensity": null, "raman_active": true, "kinetic_energy": "F 77%, As 23%", "motion": "stretches As–F"}, {"frequency_cm-1": 686, "symmetry": "B2g", "relative_intensity": null, "raman_active": true, "kinetic_energy": "F 77%, As 23%", "motion": "stretches As–F"}, {"frequency_cm-1": 693, "symmetry": "B1u (∥ c)", "relative_intensity": 57, "raman_active": false, "kinetic_energy": "F 76%, As 24%", "motion": "stretches As–F"}, {"frequency_cm-1": 693, "symmetry": "Au", "relative_intensity": null, "raman_active": false, "kinetic_energy": "F 76%, As 24%", "motion": "stretches As–F"}, {"frequency_cm-1": 709, "symmetry": "B3u (∥ a)", "relative_intensity": 24, "raman_active": false, "kinetic_energy": "F 86%", "motion": "stretches As–F"}, {"frequency_cm-1": 711, "symmetry": "B2u (∥ b)", "relative_intensity": 0, "raman_active": false, "kinetic_energy": "F 85%", "motion": "stretches As–F"}, {"frequency_cm-1": 720, "symmetry": "Ag", "relative_intensity": null, "raman_active": true, "kinetic_energy": "F 79%, As 21%", "motion": "stretches As–F"}, {"frequency_cm-1": 726, "symmetry": "B1g", "relative_intensity": null, "raman_active": true, "kinetic_energy": "F 78%, As 22%", "motion": "stretches As–F"}, {"frequency_cm-1": 729, "symmetry": "B2u (∥ b)", "relative_intensity": 55, "raman_active": false, "kinetic_energy": "F 69%, As 31%", "motion": "stretches As–F"}, {"frequency_cm-1": 731, "symmetry": "Ag", "relative_intensity": null, "raman_active": true, "kinetic_energy": "F 70%, As 30%", "motion": "stretches As–F"}, {"frequency_cm-1": 744, "symmetry": "B1g", "relative_intensity": null, "raman_active": true, "kinetic_energy": "F 68%, As 32%", "motion": "stretches As–F"}, {"frequency_cm-1": 758, "symmetry": "B3u (∥ a)", "relative_intensity": 0, "raman_active": false, "kinetic_energy": "F 66%, As 33%", "motion": "stretches As–F"}]}, "structure": {"cell": {"a": 9.13, "b": 13.553, "c": 5.37}, "sites": [["Mg", "2a", 0, 0, 0], ["As", "4h", 0.2328, 0.075, 0.5], ["Xe", "4g", 0.1362, 0.3362, 0], ["F", "4g", -0.0419, 0.2569, 0], ["F", "4g", 0.1731, 0.9198, 0], ["F", "4h", 0.2421, 0.2013, 0.5], ["F", "4h", 0.2945, 0.4494, 0.5], ["F", "8i", 0.0909, 0.0851, 0.2694], ["F", "8i", 0.1388, 0.5657, 0.2681]], "relaxed_in": "r²SCAN+rVV10", "starting_structure": "a measured one from the Crystallography Open Database"}, "ground_state": {"method": "r²SCAN+rVV10", "program": "dft", "energy_above_hull_meV_per_atom": 0, "magnetic_order": "none"}, "notes_on_the_results": {"notes": ["The Born charges, as means over directions and each element's atoms, are 2.45 for Mg, 3.91 for As, 2.05 for Xe and −0.90 for F. A line's dipole needn't follow from the mean Born charges, since their principal values run from 1.12 to 3.70 for Xe and from −2.56 to −0.33 for F.", "The remaining notes are on the crystal's structure and ground state.", "The crystal's relaxation moved far from the starting structure.", "Its volume ends 8% smaller and its cell's b ends 11% shorter than in the measured structure from which it began. The calculation leaves out thermal and zero-point expansion.", "The ground state's band edges weren't searched for again with spin–orbit coupling, so its gap with that may be too wide."]}, "run_times": {"this_property": ["r²SCAN+rVV10 finite-difference Γ-point phonons with their ground state (42 atoms, 16 k-points): 16 s on one H100 GPU.", "r²SCAN DFPT permittivity and Born charges with their ground state (42 atoms, 16 k-points, further k-points of its own for the field's response): 59 s on 16 vCPUs (AMD EPYC).", "Together these used 16 vCPU-minutes and 16 s of an H100."]}}